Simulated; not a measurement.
{"formula": "BiI3", "space_group": "R-3", "property": "point defect", "of": {"defect": "interstitial Li"}, "method": {"name": "DD-RSH-CAM supercell at one k-point, with the atoms held where r²SCAN+rVV10 left them after a search in PBEsol, and corrected for its size", "program": "VASP 6.6.1, with our DFT code for the band gap and the permittivities, and pydefect 0.10.1 for the correction"}, "notes": ["Charges from +1 to −1 were calculated, in a supercell of 48 atoms whose images lie 13.5 Å apart. There, at one mean-value k-point, away from Γ, VASP relaxed eleven defect structures with PBEsol, and then, with r²SCAN+rVV10, the best at each charge that the defect held. A relaxation stops, often at its first step in the second functional, once it is predicted to gain under 4 meV more in the first or 8 meV in the second, and that gain is counted. One that runs out of steps may have up to 50 meV left. The size correction (after Kumagai and Oba) uses a static permittivity of 6.1 to 16.1 by axis.", "VASP then ran DD-RSH-CAM on four of the defect's structures and on the perfect cell, with the atoms held. Those are the states that were stable in r²SCAN or might become so, and the hybrid hasn't tested any other charge. The valence-band top is the perfect cell's highest level, moved by r²SCAN's step from its k-point to the true top, and the gap of 3.5 eV is DD-RSH-CAM's by our DFT code. These values leave out spin–orbit coupling, which narrows the ground state's gap by 1.22 eV. DD-RSH-CAM's share of exact exchange falls from 100% at short range to 16% at long range, which is the inverse of the crystal's electronic permittivity, and is half way between at 0.4 Å.", "Only the nearest neighbours are listed, so longer bonds may be left out.", "The remaining notes are on the crystal's structure and ground state.", "Without spin–orbit coupling, the gap in r²SCAN+rVV10 of a compound of Pb, Bi or Po can be far wider than the real one, as it is in PbTe and Bi₂Te₃.", "With spin–orbit coupling a gap in r²SCAN+rVV10 is usually too narrow, so it needn't be nearer the real one than the gap without."], "caution": "Some of these results are doubtful; see the notes after them.", "structure": {"cell": {"a": 7.55, "c": 20.871}, "sites": [["Bi", "6c", 0, 0, 0.1666], ["I", "18f", 0.0033, 0.3353, 0.9198]], "relaxed_in": "r²SCAN+rVV10", "starting_structure": "a measured one from the Crystallography Open Database"}, "values": {"host_band_gap_eV": 3.51, "stable_charges": null, "transition_levels": null}, "ground_state": {"method": "r²SCAN+rVV10", "program": "our DFT code", "energy_above_hull_meV_per_atom": 0, "magnetic_order": "none"}, "notes_on_the_results": {"notes": ["The study in r²SCAN has these doubts. A charge more negative than 0 would be unusual for this defect, and isn't counted. By this method an electron also traps itself in the perfect crystal, by 0.33 eV, so no more than the rest of its depth binds it to the defect. Whether a charge more negative than 0 is stable isn't known, since that turns on an energy that this method can't give. The hybrid ran only on its structures, so a level beside a charge of −1 isn't settled here either.", "As the Fermi level rises through the gap, the defect's charge seems to go from +1 to −1. (+1/−1) isn't settled, and came out 2.75 eV above the valence-band top and 0.76 eV below the conduction-band bottom. It takes more than one electron at once (negative U), and there the charge 0 lies 0.26 eV higher.", "Counting from the valence-band top, the study from r²SCAN+rVV10's energies, in HSE06's gap of 3.1 eV, has (+1/0) at 2.46 eV; (0/−1) at 2.56 eV. That puts (+1/0) 0.62 eV and (0/−1) 0.52 eV below HSE06's conduction-band bottom. That study's energy at a charge of 0 isn't plain r²SCAN's, whose self-interaction tends to spread a carrier. The trapped electron's energy is taken from its orbital, as calculated in the same structure without that carrier. Not all of that study's levels are settled.", "At a charge of +1, it has 6 I at 3.00 to 3.04 Å. At a charge of −1, it has 4 I at 2.60 to 3.00 Å, and 2 Bi atoms have moved 0.6 to 0.9 Å off their sites.", "With self-interaction taken out, the study in r²SCAN traps an electron 0.62 eV from the conduction-band bottom, at a charge of 0. Methods can differ by half an eV or more on such a carrier, even on one structure.", "At a charge of −1 the defect has more electrons than its kind usually holds. The extra electrons may be trapped on the host's atoms beside it, and no run shows whether they would be lower if trapped far away."], "on_the_method": {"known_error": "This sort of defect wasn't checked systematically, but donors' levels deeper than 0.1 eV were 0.4 eV from measured ones on average, and anion vacancies' 0.2 eV."}}, "run_times": {"this_property": ["Our DFT code, r²SCAN DFPT permittivity and Born charges with their ground state (8 atoms, 4×4×4 k-mesh, further k-points of its own for the field's response): 15 s on 16 vCPUs (AMD EPYC).", "Our DFT code, RPA@r²SCAN dielectric matrix at one q-point with its ground state (8 atoms, 1 k-point, 1,433 empty bands, 150 eV screening cutoff): 15 s on 16 vCPUs (AMD EPYC).", "Our DFT code, DD-RSH-CAM single point (8 atoms, 3×3×3 k-mesh): 24 s on 16 vCPUs (AMD EPYC).", "Our DFT code, DD-RSH-CAM's screened stand-in single point with band energies (8 atoms, 3×3×3 k-mesh, bands at 4 k-points): 97 s on 16 vCPUs (Intel Xeon).", "Our DFT code, r²SCAN single point, 2 runs (8 atoms): 5 s (3×3×3 k-mesh) and 10 s (5×5×5 k-mesh) on 4 vCPUs (AMD EPYC).", "Our DFT code, r²SCAN single point with band energies, 3 runs (8 atoms, 3×3×3 k-mesh): from 9 s (bands at 25 k-points) to 12 s (bands at 52 k-points) on 4 vCPUs (AMD EPYC), summing to 32 s.", "Our DFT code, HSE06 single point with band energies (8 atoms, 3×3×3 k-mesh, bands at 4 k-points): 55 s on 16 vCPUs (AMD EPYC).", "Our DFT code, r²SCAN single point with band energies (8 atoms, 4×4×4 k-mesh, bands at 4 k-points): 13 s on 4 vCPUs (AMD EPYC).", "Our DFT code, r²SCAN DFPT Γ-point phonons, permittivity and Born charges with their ground state (8 atoms, 4×4×4 k-mesh, further k-points of its own for the field's response): 80 s on 4 vCPUs (AMD EPYC 9R45).", "pydefect, finite-size charge corrections, 20 runs: 2 to 3 s each on 4 vCPUs, summing to 42 s.", "Its runs, timed or not, include those on the perfect crystal, and the semilocal search for the defect's structures."]}}